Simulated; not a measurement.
{"formula": "Cs3Tl3SrI8", "space_group": "R-3m", "property": "orbital make-up of the electronic states", "method": {"name": "r²SCAN+rVV10, with Löwdin's projections of the states", "program": "our DFT code", "known_error": "In our tests on 61 crystals, our DFT code and VASP agreed within 0.05 eV on a centre and 1 point on a share nine times in ten, but another choice of orbitals often changes a share by 10 to 60% of itself, and typically moves a centre by 0.1 eV, or by 0.3 for an early metal's d and 0.7 for a metal's p."}, "notes": ["Our DFT code projects the states on free atoms' orbitals, made orthogonal by Löwdin's method, and our own script averages over energy, so counts and shares are approximate.", "A shell's centre is the mean energy of the middle 80% of its filled states, over all its element's atoms, and its marks are the means around their 10% and 90% points. Its count includes its share of the bonds, so a formally empty shell has one too.", "Energies are from the valence-band top, and states are counted down to −17 eV. A shell may have gaps between its marks, so its centre is a mean and needn't be a level. Weight in a distant band can pull a mark far out, and the centre too.", "The shares of the highest filled and the lowest empty state are means over any states that are degenerate with them. Those within 0.3 eV can differ, since a flatter band nearby can outweigh that state.", "The rest of the states lies in shells that aren't named, such as most elements' outer s, or in no orbital, as between the atoms. Most metals' empty p shells aren't projected on, so their neighbours' counts and shares take in part of that weight.", "The empty d shell of Sr is projected on for the shares, and not for the counts.", "The empty d shell of Cs isn't projected on, so the other atoms' shares take in part of that weight.", "The d shell of Sr is wide enough to take in part of the neighbours' states, so its weight in the filled states can be too high.", "These states are calculated without spin–orbit coupling, which would split Cs 5p, I 5p and Tl 6p.", "The remaining notes are on the crystal's structure and ground state.", "Without spin–orbit coupling, the gap in r²SCAN+rVV10 of a halide of Tl or Pb is typically about 10% too narrow.", "With spin–orbit coupling a gap in r²SCAN+rVV10 is usually too narrow, so it needn't be nearer the real one than the gap without."], "structure": {"cell": {"a": 9.993, "c": 26.592}, "sites": [["Cs", "9d", 0.5, 0, 0.5], ["Tl", "9e", 0.5, 0, 0], ["Sr", "3a", 0, 0, 0], ["I", "6c", 0, 0, 0.2587], ["I", "18h", 0.157, 0.843, 0.0702]], "relaxed_in": "r²SCAN+rVV10", "starting_structure": "a calculated one from the Alexandria database"}, "values": {"filled_shells": {"Cs 5p": {"electrons_per_atom": 6.0, "centre_eV": -7.5, "lower_mark_eV": -7.6, "upper_mark_eV": -7.4}, "Tl 6s": {"electrons_per_atom": 2.0, "centre_eV": -3.63, "lower_mark_eV": -4.3, "upper_mark_eV": -0.2}, "Tl 6p": {"electrons_per_atom": 0.9, "centre_eV": null, "lower_mark_eV": null, "upper_mark_eV": -1.1}, "I 5p": {"electrons_per_atom": 5.6, "centre_eV": -1.1, "lower_mark_eV": -2.0, "upper_mark_eV": -0.4}}, "shares_within_0.3_eV_of_the_valence_band_top_percent": {"I 5p": 75, "Tl 6s": 21, "Sr 4d": 1, "the rest": 2}, "shares_within_0.3_eV_of_the_conduction_band_bottom_percent": {"Tl 6p": 71, "I 5p": 4, "the rest": 25}, "shares_of_the_highest_filled_state_percent": {"I 5p": 77, "Tl 6s": 21, "the rest": 2}, "shares_of_the_lowest_empty_state_percent": {"Tl 6p": 68, "I 5p": 2, "the rest": 30}}, "ground_state": {"method": "r²SCAN+rVV10", "program": "our DFT code", "energy_above_hull_meV_per_atom": 47, "magnetic_order": "none"}, "notes_on_the_results": {"notes": ["Part of Tl 6p lies far down, among the s bands, which pull its lower mark down to −11.3 eV, and can pull its centre too, which comes out at −2.90 eV, so neither is given as a value.", "The highest energy at which Cs 5p holds most of the states is −7.36 eV, and the next band begins 3.00 eV above that."]}, "run_times": {"this_property": ["Our DFT code, r²SCAN+rVV10 single point with density of states, 2 runs (15 atoms, 3×3×3 k-mesh, 7×7×7 k-mesh for the density of states): 68 to 76 s each on 16 vCPUs (Intel Xeon).", "Of these, the runs added for the analysis of the shells (methods run: r²SCAN+rVV10) used 20 vCPU-minutes.", "Of these, the runs added for the analysis of the band edges (methods run: r²SCAN+rVV10) used 18 vCPU-minutes.", "A calculation may also rest on runs that weren't added for it."]}}